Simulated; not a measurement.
{"formula": "Hg4NiF10", "space_group": "C2/m", "property": "magnetic ordering temperature, exchange couplings and magnons", "method": {"name": "r²SCAN+U (U = 2.4 eV on Ni) fit to collinear orders' energies, with a classical Monte Carlo", "program": "The DFT code and UppASD 6.0.2", "known_error": "On oxides and fluorides with a U it was mostly too low, and came within a quarter of the measured ordering temperature for 7 of 9 in our first test but only 1 of 11 in a second, where it gave 0.1 to 2 times the measured one, and it was far too high for a ferromagnetic iodide."}, "notes": ["The couplings are from the energies of collinear orders, with the relaxed crystal held. 8 runs were made, in cells of up to 30 atoms. The k-meshes have 24 to 36 points.", "The Curie–Weiss temperature is much rougher than an ordering temperature, and can have the wrong sign where couplings compete.", "A coupling's neighbours are the number of such pairs that an atom of its first site has, on average.", "The model lacks the coupling between spins two steps apart along a row of neighbours that repeats every 3.82 Å. Where other fits of ours had such a coupling, it made 23 of 149 otherwise stable orders unstable, so a spiral isn't ruled out for the crystal.", "With the same couplings, quantum spins S would have mean-field and Curie–Weiss temperatures (S + 1)/S times as large as these classical ones.", "With a U the couplings and magnons may still be too strong. Classical spins order too low, which can hide that in the temperature.", "The values leave out spin–orbit coupling.", "The remaining notes are on the crystal's structure and ground state.", "In our tests on five chlorides and bromides, the gap in r²SCAN with a U was up to 1.5 eV too narrow. We have tested no fluoride, whose gap may be several eV too narrow.", "r²SCAN+U can choose the wrong magnetic order, or give one to a crystal that really has none."], "caution": "Some of these results are doubtful; see the notes after them.", "structure": {"cell": {"a": 6.444, "b": 4.1, "c": 15.675, "beta": 100.68}, "sites": [["Hg", "4i", 0.2029, 0, 0.6054], ["Hg", "4i", 0.3889, 0, 0.185], ["Ni", "2a", 0, 0, 0], ["F", "4i", 0.0266, 0, 0.1279], ["F", "4i", 0.1511, 0, 0.4477], ["F", "4i", 0.2529, 0, 0.7617], ["F", "4i", 0.3288, 0, 0.0356], ["F", "4i", 0.4429, 0, 0.3411]], "relaxed_in": "r²SCAN+U (U = 2.4 eV on Ni)", "starting_structure": "a calculated one from the Alexandria database"}, "values": {"neel_temperature_K": 5.3, "mean_field_temperature_K": 12, "curie_weiss_temperature_K": -11, "model_keeps_the_order": true, "magnon_bandwidth_meV": 3.3, "fastest_magnon_speed_km_per_s": 1.5, "mean_spins_with_what_they_induce_μB": {"Ni": 2.0}, "chief_couplings": [{"pair": "Ni–Ni", "distance_Å": 3.82, "neighbours": 4, "spins": "opposed", "J_meV": -0.75}, {"pair": "Ni–Ni", "distance_Å": 4.1, "neighbours": 2, "spins": "parallel", "J_meV": 0.07}]}, "ground_state": {"method": "r²SCAN+U", "program": "dft", "energy_above_hull_meV_per_atom": 62, "magnetic_order": "antiferromagnetic"}, "notes_on_the_results": {"notes": ["They are fitted to E = −Σ J e·e over pairs of unit vectors, so a positive J favours parallel spins. There are 3 couplings, out to 15.5 Å, which take in those of longer bonds. Of the couplings, 1 is too small to tell from none, and taken as none. The fit has no separate term for 3 bonds within that reach, the shortest at 6.44 Å, so their couplings are either missing or taken in by others. The fit misses the energies by 0.00 meV per spin, where those energies span 3.0 meV per spin.", "All of one atom's couplings add up to: Ni +3.14 meV. In such a sum each counts as positive where it favours this order. In the model, parallel spins lie 3.0 meV per spin above this order, with the structure held.", "In the model this order is stable against every small turn, so no spiral, canting or other order lies lower.", "In one direction its order has next to no stiffness, since its layers or chains are hardly coupled or since couplings cancel, and a lone layer or chain of such spins never quite orders. So the Monte Carlo's figure is only an estimate: the temperature at which the order spreads across the finite sample that was simulated, or across one of its layers. Whether and where the real crystal orders would depend on its anisotropy and on quantum fluctuations, which are left out.", "The magnons are from linear spin-wave theory without anisotropy. The long waves' speed in the slowest direction couldn't be settled."]}, "run_times": {"this_property": ["r²SCAN+U single point, 8 runs (30 atoms, spin-polarised): from 10 s to 35 s (both of those: 24 k-points) on 16 vCPUs (Intel Xeon), summing to 2.4 min.", "UppASD, classical Heisenberg Monte Carlo temperature scan with the model's ground state and spin waves (2 spins and 6 couplings per cell, supercells of some thousands of spins): 27 s on 16 vCPUs (Intel Xeon).", "Together these used 45 vCPU-minutes."]}}